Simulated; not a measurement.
{"formula": "SrI2·6H2O", "space_group": "P321", "property": "spin–orbit splittings at the band edges", "method": {"name": "r²SCAN with spin–orbit coupling", "program": "dft", "known_error": "In our tests on 11 semiconductors with no atom heavier than tellurium, r²SCAN's split-off energies were typically 5% under the measured ones (in Carrier and Wei, arXiv:cond-mat/0403409), while its gaps are usually too narrow, and its spin splittings have had only one test against measurement (Sakano et al., arXiv:1205.3005)."}, "notes": ["The bands, and so the gap, were made self-consistent with spin–orbit coupling, with no atom moved.", "Coordinates of k are in the reciprocal axes of the conventional cell.", "The remaining notes are on the crystal's structure and ground state.", "The gap in r²SCAN+rVV10 is typically 20 to 30% too narrow, by our tests.", "With spin–orbit coupling a gap in r²SCAN+rVV10 is usually too narrow, so it needn't be nearer the real one than the gap without."], "structure": {"cell": {"a": 8.522, "c": 4.193}, "sites": [["Sr", "1a", 0, 0, 0], ["O", "3e", 0.2986, 0, 0], ["O", "3f", 0.7989, 0, 0.5], ["H", "6g", 0.0912, 0.4136, 0.909], ["H", "6g", 0.1035, 0.7801, 0.4775], ["I", "2d", "1/3", "2/3", 0.5472]], "relaxed_in": "r²SCAN+rVV10", "starting_structure": "a guess, made by putting other elements into another crystal's structure, and relaxing or resizing it with learned potentials"}, "values": {"r²SCAN_gap_without_the_coupling_eV": 3.91, "r²SCAN_gap_with_the_coupling_eV": 3.8, "valence_top_at": "near k = (0.04, 0.04, 0)", "conduction_bottom_at": "Γ", "valence_spin_splitting_meV": 5, "valence_spin_splitting_coefficient_α_eV_Å": "under 0.05", "conduction_spin_splitting_meV": 0, "conduction_spin_splitting_coefficient_α_eV_Å": "under 0.05"}, "ground_state": {"method": "r²SCAN+rVV10", "program": "dft", "energy_above_hull_meV_per_atom": 0, "magnetic_order": "none"}, "notes_on_the_results": {"notes": ["Without the coupling, neither edge is a threefold level that lies clear of the other bands, so no split-off energy is given.", "Spins at the valence edge: the band's two branches lie 4.8 meV apart. The edge lies 0.061 Å⁻¹ from Γ, where time reversal makes them meet, and 1.1 meV higher than the band there. Near Γ they have no splitting that is linear in k, or one with a coefficient under 0.05 eV Å. The fit gives about 0.039, which is too small to be resolved here.", "Spins at the conduction edge: the band's two branches lie within 1 meV of each other. Near Γ they have no splitting that is linear in k, or one with a coefficient under 0.05 eV Å."]}, "run_times": {"this_property": ["r²SCAN single point, 2 runs (21 atoms): 6 s (36 k-points) and 12 s (180 k-points) on 4 vCPUs (AMD EPYC).", "r²SCAN single point with band energies (21 atoms, 36 k-points, bands at 64 k-points): 8 s on 16 vCPUs (AMD EPYC).", "r²SCAN single point with band energies (21 atoms, 36 k-points, bands at 4 k-points): 5 s on 4 vCPUs (AMD EPYC).", "r²SCAN+SOC single point with band energies (21 atoms, 36 k-points, with a search for the band edges over many further k-points): 16 s on 16 vCPUs (AMD EPYC).", "Together these used 7.9 vCPU-minutes."]}}